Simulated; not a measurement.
{"formula": "Tl3UF7", "space_group": "Cm", "property": "relaxed structure and formation energy", "method": {"name": "r²SCAN+U (U = 1 eV on uranium)", "program": "our DFT code", "known_error": "On oxides and halides of Ce and uranium in our tests, it missed measured formation enthalpies by 0.04 eV per atom on average."}, "notes": ["A learned potential took the relaxation's first steps, and DFT finished it. No distortion of lower symmetry was looked for, except any that an order of spins or orbitals brings, so the crystal may be unstable against one.", "The values with spin–orbit coupling rest on a further run, with no atom moved and the spins started along c. All the others leave it out.", "The hull is built from a list of measured and predicted phases of these elements, in the same method. Most of those were relaxed by a learned potential and then loosely by DFT, which in a few left the potential's cell as it was.", "The energies of the metals with a U, and of O₂, F₂ and Cl₂, each have a shift that is fitted to measured formation enthalpies.", "In our tests on fluorides of Cr and Co, the method favoured the metal's higher valence by about 0.2 eV per metal atom, which bears on the energy above the hull.", "A label such as Tl1 counts that element's sites, in the structure's order.", "The formation energy is relative to hcp Tl, uranium's fitted energy and F₂'s fitted energy.", "Our list of phases has no other structure of this formula, so none was compared.", "The moments on uranium are the spins alone, without the orbital moment, which opposes the spin and is usually as large or larger. The real moments on uranium, and their order, may be quite different, or they may vanish.", "Uranium has no stable isotope, so this crystal is radioactive.", "The formation energy isn't corrected for spin–orbit coupling.", "In our tests on UO₂, CeO₂ and CeF₃, the gap in r²SCAN+U was about 1 to 3 eV too narrow (against the measured gaps in Chen and Kaltsoyannis, J. Phys. Chem. C 126, 11426, 2022; Lukens et al., Chemical Science, 2023; and Itoh et al., Journal of Luminescence, 2009).", "With spin–orbit coupling a gap in r²SCAN+U is usually too narrow, so it needn't be nearer the real one than the gap without.", "r²SCAN+U can choose the wrong magnetic order, or give one to a crystal that really has none."], "caution": "Some of these results are doubtful; see the notes after them.", "values": {"formation_energy_eV_per_atom": -2.881, "energy_above_hull_meV_per_atom": 20, "band_gap_eV": 2.01, "gap_is_direct": false, "least_direct_gap_eV": 2.02, "density_g_per_cm3": 7.27, "volume_Å3_per_atom": 20.43, "magnetic_order": "ferromagnetic", "kind_of_order_is_decided_in_this_method": false, "net_moment_μB_per_formula_unit": 2.0, "band_gap_with_spin_orbit_eV": 1.74, "dimensions_of_bonding": 3, "is_polar": true, "nearest_neighbours_Å": {"U–F": 2.2, "Tl–F": 2.53}, "neighbours": {"Tl1": "7 F at 2.53 to 3.06 Å", "Tl2": "7 F at 2.72 to 3.03 Å", "U": "7 F at 2.20 to 2.35 Å", "F1, F2, F3 and F5": "1 U at 2.22 to 2.35 Å and 3 Tl at 2.53 to 3.00 Å", "F4": "1 U at 2.20 Å and 3 Tl (1 at 2.88, 1 at 3.03 and 1 at 3.06 Å)"}, "shortest_distances_of_other_pairs_Å": {"Tl–Tl": 3.92}, "lowest_mixture_of_other_formulas": [{"formula": "TlUF5", "space_group": "P2_1/c", "share_of_atoms": 0.636, "formation_energy_eV_per_atom": -3.477}, {"formula": "TlF", "space_group": "Pbcm", "share_of_atoms": 0.364, "formation_energy_eV_per_atom": -1.893, "structure_is_from": "the Materials Project"}], "energy_above_that_mixture_meV_per_atom": 20}, "structure": {"cell": {"a": 8.475, "b": 8.52, "c": 7.043, "beta": 117.89}, "sites": [["Tl", "2a", 0, 0, 0], ["Tl", "4b", 0.0129, 0.2447, 0.4789], ["U", "2a", 0.4629, 0, 0.9444], ["F", "2a", 0.1493, 0, 0.7623], ["F", "2a", 0.3701, 0, 0.1911], ["F", "2a", 0.6008, 0, 0.7414], ["F", "4b", 0.152, 0.3262, 0.1648], ["F", "4b", 0.3724, 0.2294, 0.7565]], "relaxed_in": "r²SCAN+U (U = 1 eV on uranium)", "before_relaxation": {"source": "a calculated one from the Alexandria database", "space_group": "Cm", "cell": {"a": 8.795, "b": 8.825, "c": 7.204, "beta": 120.38}, "sites": [["Tl", "2a", 0, 0, 0], ["Tl", "4b", 0.0081, 0.251, 0.5041], ["U", "2a", 0.4613, 0, 0.9696], ["F", "2a", 0.1448, 0, 0.7558], ["F", "2a", 0.36, 0, 0.1955], ["F", "2a", 0.6019, 0, 0.7874], ["F", "4b", 0.1477, 0.3348, 0.2047], ["F", "4b", 0.3711, 0.2242, 0.7846]]}}, "repeats": [{"of": "relaxation and ground state", "report": ["VASP relaxed Tl₃UF₇ again in r²SCAN+U, from our DFT code's structure and magnetic order, with VASP's own PAW files. Our DFT code's values are in brackets.", "It has space group Cm, with a = 8.465 Å (8.475 Å), b = 8.524 Å (8.520 Å), c = 7.031 Å (7.043 Å), β = 117.82° (117.89°), and no atom shifted by more than 0.012 Å within the cell.", "Formation energy: −2.872 eV per atom (−2.881).", "Volume: 20.40 Å³ per atom (20.43).", "Gap: 2.03 eV (2.01).", "Net moment: 2.00 μB per formula unit (2.00).", "Largest site moment: 1.70 μB (1.66).", "VASP's U acts within its atomic spheres, on other orbitals than our DFT code's, so the codes differ more than they would without a U. VASP's fitted energies for U and F were matched to our DFT code's results, so the formation energies agree partly by construction.", "The repeat ended in the magnetic order that it was started in.", "VASP can't search for the lowest filling of the f orbitals, so it was started from the one that our DFT code found, and kept that. Started from free atoms instead, it finds the same filling."], "run_times": {"this_calculation": ["The learned potential PET-OMat, finite-difference Hessian to precondition DFT's relaxation (11 atoms): 11 s on 4 vCPUs (AMD EPYC)."]}}], "notes_on_the_results": {"notes": ["The lowest orders that were compared lie within 1 meV per magnetic atom of each other, so in this method the crystal would order only below about 10 K, if at all, unless other pairs of spins couple more strongly.", "Through its 7 F, each Tl shares edges with 6 Tl and 3 U, and corners with 2 Tl and 1 U. Through its 7 F, U shares edges with 9 Tl, and corners with 3 Tl.", "The magnetic order is undecided, since the lowest states are too close to rank with confidence.", "An order of the f orbitals strains the crystal by up to 0.9% and shifts atoms by up to 0.09 Å, which is averaged out in the structure that is given. Before that averaging, U has 7 F at 2.19 to 2.35 Å.", "Occupations of the f shells' natural orbitals, out of 1 for each spin, with U = 1 eV on uranium: U, majority 0.99 × 2, 0.10, 0.09, 0.06, 0.05, 0.04 and minority 0.09, 0.07, 0.06, 0.04 × 2, 0.03, 0.02. These 5f orbitals are found without spin–orbit coupling, which would mix them, so the real states are combinations of them.", "The electrons with a U may settle in several states, and this is the lowest that a search found in this cell. The orbitals with a U have less symmetry than the starting structure, and the atoms were free to follow.", "The band gap is indirect, from the zone-boundary point k = (0.5, 0.5, 0) to Γ. Both edges of the gap belong to the majority spin. The least direct gap within one spin lies at the zone-boundary point k = (0.5, 0.5, 0). Here k is in the reciprocal axes of the conventional cell."]}, "run_times": {"relaxation_and_ground_state": ["The learned potential PET-OMat, first guess at the structure, which DFT may not use (11 atoms): 11 s on 4 vCPUs (AMD EPYC).", "Our DFT code, r²SCAN+U single point, 14 runs (11 atoms): from 23 s (36 k-points, light settings) to 2.4 min (48 k-points, spin-polarised) on 4 vCPUs (Intel Xeon), summing to 19 min.", "Our DFT code, r²SCAN+U single point, 7 runs (22 atoms, spin-polarised, light settings): from 20 s to 75 s (both of those: 24 k-points) on 16 vCPUs, summing to 4.1 min.", "Our DFT code, r²SCAN+U search for the lowest filling of the orbitals, 3 runs (11 atoms, 12 k-points, spin-polarised, light settings): 38 s to 2.0 min each on 4 vCPUs (Intel Xeon), summing to 3.8 min.", "Our DFT code, r²SCAN+U relaxation, 6 runs (spin-polarised): from 2.5 min (11 atoms, 48 k-points, 5 steps) to 9.0 min (22 atoms, 105 k-points, 2 steps) on 16 vCPUs, summing to 32 min.", "Our DFT code, r²SCAN+U single point with band energies, 2 runs (11 atoms, 210 k-points, spin-polarised): 65 s (bands at 53 k-points) and 2.1 min (bands at 180 k-points) on 16 vCPUs.", "Our DFT code, r²SCAN+U single point with band energies (11 atoms, 36 k-points, bands at 17 k-points, spin-polarised): 83 s on 4 vCPUs (Intel Xeon).", "Our DFT code, r²SCAN+U+SOC single point with band energies, 2 runs (11 atoms, 36 k-points): 94 s (bands at 17 k-points) and 6.7 min (with a search for the band edges over many further k-points) on 16 vCPUs (AMD EPYC).", "Together these used 14 vCPU-hours."]}}